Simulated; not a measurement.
{"material": "amorphous SiO₂/largely crystalline HfO₂ with an oxide layer of 75% Y and 25% Ti", "family": "dipole layers between amorphous silica and largely crystalline hafnia", "design": {"dopant": "Ti", "codopant": "Y", "share": 75}, "added_cations_1e14_per_cm2": {"Ti": 1.81, "Y": 5.44}, "method": "Learned potentials made this structure. NEP89 quenched the two films, and PET-MAD relaxed them, and then, with every mass set to 25 u, melted the middle of the stack at 5000 K, held it at 3200 K for 4.5 ps, cooled it to 1400 K in 9 ps and then to 100 K, and relaxed it. r²SCAN at 500 eV (PAW, Γ point, dipole correction) then relaxed it for up to 12 steps, towards 0.12 eV/Å. Atoms tagged 0 stayed where the potentials put them, and those tagged 2 moved as one body. The undoped stacks' and crystalline oxides' values were calculated beforehand in the DFT code, with the same PAW files. A threshold shift is the vacuum step of a blank, which is the same stack with a layer of HfO₂, less this stack's.", "check_against_measurements": "This method missed its check: for six elements, differences between mean shifts were 0.32 V off, where 0.25 was allowed and predicting no change gives 0.44. That supports a large change's direction, and not its size. The other quantities are unchecked. Measured with Ti alone, in other stacks: about +0.25 V for 1 nm of its oxide (Maeng et al., Applied Physics Letters 96, 082905, 2010). Measured with Y alone, in other stacks: −0.14 V for 0.1 nm of its oxide, and −0.22 V for 0.7 nm (Zheng et al., IEEE Transactions on Electron Devices, 2022).", "limits": "There is no silicon channel, gate metal or fixed charge, and the layer was put at the interface by hand. The potentials have no explicit long-range electrostatics. PET-MAD's energies favour large dipoles more than r²SCAN's do, so it probably exaggerates differences between layers. The slab's free faces can set its gap. The melt's height is fixed by an assumed volume for each oxide, which the added thickness mostly repeats.", "note": "This is one small glass. Its step scatters from glass to glass by 0.6 to 1.2 V, depending on the layer, so only the mean of many is a prediction. A state's shares are as the DFT code divides it among the atoms, and another division would give other shares.", "zero_of_the_shifts": "The blank only adds HfO₂ to HfO₂, which should shift nothing, yet its vacuum step lies 0.26 ± 0.05 V from that of the stack with no layer, for an unknown cause. So the zero of these shifts is unsure by about that much, and those from the blank were mostly more negative than the measured ones. This layer's mean shift is negative from the blank and positive from the stack with no layer, so the calculation doesn't show which way it moves a threshold.", "threshold_shift_of_all_cells_V": {"mean": -0.217, "standard_error": 0.07, "cells": 128, "mean_from_the_stack_with_no_layer": 0.047}, "r2SCAN": {"vacuum_step_hafnia_less_silica_eV": -2.531, "slab_gap_eV": 3.298, "highest_filled_state_shares": {"O": 0.92, "Si": 0.0, "Hf": 0.01, "Ti": 0.0, "Y": 0.07}, "lowest_empty_state_shares": {"O": 0.4, "Si": 0.0, "Hf": 0.6, "Ti": 0.0, "Y": 0.0}, "threshold_shift_V": 0.146, "largest_force_left_eV_per_angstrom": 0.078, "dopants": {"Ti": {"effective_coordination_number": 4.93, "oxygen_bond_angstrom": 1.901, "share_of_its_oxygens_on_Si": 0.67, "share_of_its_oxygens_on_Hf": 0.11}, "Y": {"effective_coordination_number": 4.72, "oxygen_bond_angstrom": 2.213, "share_of_its_oxygens_on_Si": 0.5, "share_of_its_oxygens_on_Hf": 0.46}}, "Si_O_Si_bridges": 39, "oxygens_on_one_Si": 18, "O_O_bonds": 0}, "structure_from_the_learned_potentials": {"cell_angstrom": [10.5, 10.5, 29.0], "elements": "O Si Si Si O O O Si O O O Si Si O Si O Si Si Si O Si O O Si O O O Si Si O O O O O Si O O Si O O Si O O O O Si O O Si O O O O Si O Si O O O Si Si O O Si O O O O O O O O Hf O O Hf O O O O Hf O O Hf Hf O Hf O O O Hf O Hf O O O O O Hf O Hf O O O Hf O O Hf O O Hf Hf O O Hf O O O O Hf Hf O O O O Hf O Hf O O Hf O O O Hf O O O Hf O Hf O O Hf O O O Ti Y O O O O O Y O Y Y Ti O O O Y Y O", "tags": "111000111110010001101110010110011100010110000011001010110000011100100001212122111212211222111112212121112212111121222211221111222212112222221121111111111111111111111", "positions_angstrom": [[7.497, 1.577, 11.133], [4.122, 2.404, 11.08], [6.293, 7.564, 9.114], [1.159, 3.825, 5.928], [6.919, 7.622, 5.944], [6.469, 1.469, 6.165], [10.46, 2.809, 11.953], [9.901, 4.218, 11.416], [3.674, 9.341, 11.417], [6.208, 8.409, 12.786], [8.62, 1.86, 15.808], [8.874, 3.632, 6.254], [10.361, 4.846, 8.429], [7.806, 9.513, 10.823], [3.841, 4.795, 5.732], [1.033, 4.197, 7.515], [7.846, 0.888, 6.843], [8.115, 0.516, 10.106], [4.336, 9.903, 10.009], [4.77, 3.497, 5.333], [7.338, 8.121, 11.607], [9.732, 0.748, 10.008], [1.803, 7.425, 11.186], [8.081, 8.376, 6.828], [1.217, 0.791, 8.165], [10.214, 4.183, 9.849], [1.856, 8.238, 7.346], [7.72, 0.546, 15.612], [0.466, 10.47, 9.367], [8.982, 2.022, 6.547], [10.392, 9.069, 8.798], [2.529, 5.891, 13.877], [8.545, 7.307, 12.288], [5.459, 5.397, 16.563], [2.26, 1.358, 7.062], [3.602, 4.779, 7.331], [3.718, 9.927, 8.556], [1.33, 2.337, 12.678], [2.317, 4.683, 5.14], [8.378, 4.513, 11.881], [2.16, 4.603, 14.826], [7.567, 8.204, 8.387], [1.594, 2.268, 5.914], [10.159, 4.002, 5.302], [4.715, 6.122, 5.41], [6.066, 3.047, 6.216], [5.095, 2.429, 12.357], [4.583, 0.939, 10.427], [0.318, 7.854, 7.821], [0.245, 6.421, 8.595], [1.454, 10.088, 10.599], [8.157, 9.908, 6.287], [5.372, 2.69, 16.592], [4.162, 3.597, 8.274], [2.585, 2.435, 11.635], [5.118, 4.016, 15.696], [7.372, 3.883, 5.692], [3.384, 2.216, 7.875], [7.768, 0.681, 8.428], [3.17, 9.232, 7.179], [5.41, 7.195, 6.42], [4.19, 3.574, 9.91], [6.77, 6.956, 10.523], [2.068, 8.973, 11.596], [5.585, 6.609, 7.935], [2.811, 0.039, 6.286], [5.486, 8.852, 9.688], [9.612, 7.793, 6.7], [8.996, 4.578, 7.576], [4.389, 8.449, 6.488], [5.712, 3.369, 7.788], [3.82, 10.32, 14.542], [4.407, 0.095, 23.432], [10.007, 8.794, 20.048], [5.879, 0.096, 22.047], [3.355, 0.238, 19.723], [3.114, 8.852, 23.804], [8.399, 7.094, 21.852], [7.461, 7.126, 18.036], [7.407, 9.011, 19.887], [0.728, 1.761, 18.279], [8.402, 3.595, 21.854], [2.399, 8.875, 20.118], [4.407, 3.595, 23.434], [6.991, 5.348, 22.338], [0.881, 1.717, 16.255], [10.08, 3.171, 15.7], [5.874, 7.096, 22.044], [0.308, 1.845, 23.855], [0.307, 8.846, 23.857], [6.034, 1.815, 18.25], [9.824, 3.486, 17.742], [8.625, 3.604, 19.639], [4.412, 5.111, 19.431], [9.7, 5.313, 19.735], [3.153, 0.096, 21.846], [5.555, 8.844, 23.86], [5.034, 7.499, 18.911], [9.659, 3.595, 23.435], [5.008, 10.336, 18.688], [1.74, 5.35, 22.333], [10.0, 7.274, 17.981], [1.967, 3.45, 18.241], [9.826, 1.959, 19.862], [1.744, 1.847, 22.331], [0.623, 7.098, 22.042], [7.003, 3.694, 18.406], [6.994, 1.845, 22.34], [7.293, 1.622, 19.982], [2.0, 1.783, 20.22], [6.186, 8.859, 17.905], [8.753, 7.167, 19.674], [5.879, 3.596, 22.047], [5.706, 8.319, 16.141], [1.743, 8.848, 22.33], [0.628, 0.097, 22.041], [0.305, 5.347, 23.857], [5.552, 5.347, 23.86], [9.04, 4.148, 14.295], [3.142, 3.588, 19.779], [9.657, 7.096, 23.434], [8.405, 0.089, 21.854], [1.994, 5.355, 20.223], [0.189, 5.44, 12.172], [7.228, 5.499, 20.222], [8.833, 0.059, 19.813], [3.151, 3.598, 21.85], [9.662, 0.093, 23.433], [8.365, 5.348, 23.808], [8.368, 1.848, 23.809], [0.881, 8.861, 18.324], [3.111, 5.352, 23.804], [10.411, 6.888, 14.181], [3.503, 4.07, 15.493], [6.992, 8.846, 22.337], [3.147, 7.105, 21.848], [0.626, 3.598, 22.042], [3.115, 1.848, 23.803], [4.404, 7.098, 23.432], [5.555, 1.845, 23.86], [3.301, 6.958, 19.734], [9.996, 0.024, 18.19], [8.365, 8.845, 23.81], [6.111, 5.615, 18.472], [1.102, 0.929, 13.323], [4.476, 2.112, 19.511], [8.467, 9.66, 15.394], [8.975, 5.874, 13.425], [5.857, 6.86, 14.638], [6.786, 0.954, 14.328], [7.912, 6.544, 14.799], [6.999, 0.312, 17.161], [1.452, 3.411, 13.956], [5.914, 4.322, 14.324], [0.772, 5.347, 18.147], [2.13, 7.141, 18.194], [7.194, 2.874, 12.955], [5.215, 0.001, 13.126], [1.272, 6.826, 12.905], [0.983, 4.859, 15.938], [0.826, 8.883, 16.338], [1.642, 8.782, 13.165], [9.396, 7.875, 15.87], [1.795, 10.387, 15.021], [2.106, 0.144, 18.186]]}, "structure_after_r2SCAN": {"cell_angstrom": [10.5, 10.5, 29.0], "elements": "O Si Si Si O O O Si O O O Si Si O Si O Si Si Si O Si O O Si O O O Si Si O O O O O Si O O Si O O Si O O O O Si O O Si O O O O Si O Si O O O Si Si O O Si O O O O O O O O Hf O O Hf O O O O Hf O O Hf Hf O Hf O O O Hf O Hf O O O O O Hf O Hf O O O Hf O O Hf O O Hf Hf O O Hf O O O O Hf Hf O O O O Hf O Hf O O Hf O O O Hf O O O Hf O Hf O O Hf O O O Ti Y O O O O O Y O Y Y Ti O O O Y Y O", "tags": "111000111110010001101110010110011100010110000011001010110000011100100001212122111212211222111112212121112212111121222211221111222212112222221121111111111111111111111", "positions_angstrom": [[7.577, 1.547, 11.115], [4.365, 2.438, 10.981], [6.311, 7.542, 9.102], [1.159, 3.825, 5.928], [6.919, 7.622, 5.944], [6.469, 1.469, 6.165], [10.727, 2.836, 11.948], [10.202, 4.241, 11.374], [3.858, 9.633, 11.378], [6.52, 8.41, 12.702], [9.331, 1.896, 15.441], [8.874, 3.632, 6.254], [10.361, 4.846, 8.429], [7.909, 9.526, 10.737], [3.841, 4.795, 5.732], [1.033, 4.197, 7.515], [7.846, 0.888, 6.843], [8.192, 0.525, 10.047], [4.499, 10.02, 9.912], [4.77, 3.497, 5.333], [7.589, 8.092, 11.482], [9.792, 0.79, 9.982], [2.18, 7.554, 11.021], [8.081, 8.376, 6.828], [1.217, 0.791, 8.165], [10.316, 4.084, 9.801], [1.856, 8.238, 7.346], [8.349, 0.637, 15.328], [0.5, 10.464, 9.356], [8.982, 2.022, 6.547], [10.392, 9.069, 8.798], [3.036, 5.924, 13.563], [8.871, 7.343, 12.076], [5.98, 5.517, 16.366], [2.26, 1.358, 7.062], [3.602, 4.779, 7.331], [3.718, 9.927, 8.556], [1.629, 2.316, 12.563], [2.317, 4.683, 5.14], [8.704, 4.581, 11.874], [2.715, 4.668, 14.55], [7.567, 8.204, 8.387], [1.594, 2.268, 5.914], [10.159, 4.002, 5.302], [4.715, 6.122, 5.41], [6.066, 3.047, 6.216], [5.332, 2.517, 12.256], [4.9, 1.056, 10.208], [0.318, 7.854, 7.821], [0.245, 6.421, 8.595], [1.51, 10.129, 10.578], [8.157, 9.908, 6.287], [6.012, 2.838, 16.348], [4.162, 3.597, 8.274], [2.822, 2.299, 11.482], [5.663, 4.155, 15.478], [7.372, 3.883, 5.692], [3.384, 2.216, 7.875], [7.768, 0.681, 8.428], [3.17, 9.232, 7.179], [5.41, 7.195, 6.42], [4.266, 3.672, 9.893], [6.875, 6.94, 10.487], [2.309, 9.103, 11.52], [5.585, 6.609, 7.935], [2.811, 0.039, 6.286], [5.536, 8.841, 9.677], [9.612, 7.793, 6.7], [8.996, 4.578, 7.576], [4.389, 8.449, 6.488], [5.712, 3.369, 7.788], [4.36, 10.414, 14.279], [5.266, 0.278, 23.125], [10.79, 8.968, 19.761], [6.738, 0.279, 21.74], [4.126, 0.405, 19.415], [3.974, 9.035, 23.497], [9.259, 7.277, 21.546], [8.246, 7.323, 17.678], [8.199, 9.155, 19.641], [1.508, 1.919, 18.016], [9.262, 3.778, 21.547], [3.188, 9.04, 19.836], [5.266, 3.778, 23.128], [7.85, 5.531, 22.032], [1.602, 1.867, 16.029], [10.727, 3.264, 15.442], [6.734, 7.279, 21.738], [1.167, 2.028, 23.548], [1.167, 9.03, 23.551], [6.788, 2.009, 17.98], [10.543, 3.595, 17.488], [9.41, 3.752, 19.319], [5.212, 5.28, 19.149], [10.485, 5.455, 19.459], [4.013, 0.279, 21.54], [6.414, 9.027, 23.553], [5.858, 7.657, 18.682], [10.518, 3.778, 23.128], [5.801, 10.501, 18.465], [2.6, 5.533, 22.026], [10.776, 7.392, 17.757], [2.736, 3.619, 17.953], [10.617, 2.109, 19.607], [2.604, 2.03, 22.025], [1.482, 7.282, 21.735], [7.768, 3.878, 18.087], [7.854, 2.028, 22.033], [8.087, 1.83, 19.694], [2.8, 1.96, 19.922], [6.928, 9.038, 17.619], [9.52, 7.323, 19.385], [6.738, 3.779, 21.741], [6.2, 8.478, 15.973], [2.602, 9.031, 22.024], [1.487, 0.28, 21.734], [1.165, 5.53, 23.551], [6.412, 5.53, 23.554], [9.583, 4.368, 14.256], [3.934, 3.771, 19.471], [10.516, 7.279, 23.128], [9.264, 0.272, 21.548], [2.798, 5.532, 19.921], [0.588, 5.471, 11.969], [8.023, 5.7, 19.902], [9.607, 0.227, 19.508], [4.011, 3.781, 21.544], [10.521, 0.276, 23.127], [9.225, 5.531, 23.502], [9.227, 2.031, 23.503], [1.636, 9.0, 18.056], [3.971, 5.535, 23.497], [10.856, 6.949, 13.976], [4.063, 4.132, 15.21], [7.852, 9.029, 22.031], [4.007, 7.288, 21.542], [1.486, 3.781, 21.736], [3.975, 2.032, 23.496], [5.263, 7.281, 23.126], [6.415, 2.028, 23.554], [4.099, 7.129, 19.425], [10.763, 0.188, 17.903], [9.225, 9.028, 23.504], [6.883, 5.799, 18.164], [1.351, 0.957, 13.28], [5.246, 2.281, 19.22], [8.997, 9.695, 15.158], [9.364, 5.985, 13.32], [6.288, 7.019, 14.468], [7.306, 1.049, 14.143], [8.357, 6.726, 14.662], [7.726, 0.49, 16.919], [1.923, 3.458, 13.764], [6.428, 4.501, 14.101], [1.54, 5.504, 17.867], [2.921, 7.307, 17.89], [7.477, 2.959, 12.803], [5.744, 0.087, 12.87], [1.694, 6.845, 12.676], [1.606, 4.996, 15.692], [1.438, 8.971, 16.102], [1.97, 8.806, 13.078], [9.981, 7.953, 15.699], [2.374, 10.487, 14.854], [2.876, 0.28, 17.882]]}, "run_times": ["melt and quench of 2 cells with the learned potential PET-MAD, 64 runs (165 atoms): 2,120 to 9,281 s each on 4 vCPUs (AMD EPYC, Intel Xeon).", "r²SCAN relaxation, 128 runs (165 atoms): 113 to 1,138 s each on 16 vCPUs (AMD EPYC, Intel Xeon).", "HSE06 single point, 4 runs (165 atoms): 720 to 931 s each on 16 vCPUs (Intel Xeon)."]}